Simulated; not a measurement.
{"formula": "Sr2GeO4", "space_group": "Fddd", "property": "lattice thermal conductivity", "of": {"temperature_K": 600}, "method": {"name": "the phonons' Boltzmann equation with three-phonon, four-phonon and isotope scattering, and wave-like tunnelling between branches, on forces from r²SCAN", "program": "The DFT code, phono3py 4.13 and FourPhonon 1.3, with our own scripts for the force constants", "known_error": "In our test of r²SCAN near 300 K on 7 crystals with such strongly damped phonons, it was typically a factor of 1.4 from the measured value, and mostly too low."}, "notes": ["The crystal is taken as perfectly ordered, and any mixing of its elements on one kind of site, as in a solid solution, would usually lower the conductivity, and greatly if their masses differ widely.", "The conductivity is a mean over directions, for the perfect lattice as it is at 0 K, whether or not that survives to this temperature.", "The force constants were fitted to the forces in 100 randomly displaced supercells, with Born charges found by perturbation theory with r²SCAN.", "The strongest bonds set the cubic forces' share, which says little of a loosely held atom.", "The carriers' medians are weighted by the heat that each mode carries, and that of the free path needn't be the product of the other two. These medians follow whichever modes still carry the heat, so more scattering can raise them.", "Branches are counted from the lowest at each wavevector.", "The phonons' mesh has 420 wavevectors, and a listed mode's share of the heat is that of all its equivalent wavevectors together. The modes nearest Γ also stand for the longer waves that the mesh misses, so their shares, and those of the lowest frequencies, depend on the mesh.", "Tunnelling between branches is in the conductivity, and is left out of the shares of the heat and of the medians.", "The grains' walls are taken to scatter every phonon. The values by axis within one grain have the bulk crystal's tunnelling.", "Wavevectors q are in the reciprocal axes of the conventional cell.", "The remaining notes are on the crystal's structure and ground state.", "The gap in r²SCAN is typically 20 to 30% too narrow, by our tests."], "caution": "Some of these results are doubtful; see the notes after them.", "values": {"conductivity_W_per_m_K": 2.6, "conductivity_by_axis_W_per_m_K": {"a": 2.4, "b": 2.9, "c": 2.5}, "isotopically_pure_conductivity_W_per_m_K": 2.6, "conductivity_in_100_nm_grains_W_per_m_K": 2.2, "conductivity_by_axis_within_one_100_nm_grain_W_per_m_K": {"a": 2.0, "b": 2.3, "c": 2.1}, "frequency_below_which_heat_is_carried_in_100_nm_grains_cm-1": {"50%": 64, "90%": 150}, "percent_of_heat_by_the_lowest_three_branches_in_100_nm_grains": 67, "lattice_thermal_diffusivity_mm2_per_s": 1.1, "isochoric_heat_capacity_MJ_per_m3_K": 2.42, "heat_carriers": {"median_free_path_nm": 16, "median_speed_km_per_s": 2.7, "median_lifetime_ps": 4.8, "percent_of_heat_capacity_that_carries_half_the_heat": 0.96}, "frequency_below_which_heat_is_carried_cm-1": {"50%": 57, "90%": 137}, "percent_of_heat_by_frequency_cm-1": {"0 to 50": 39, "50 to 75": 29, "75 to 100": 11, "100 to 125": 9, "125 to 150": 4, "150 to 175": 2, "175 to 200": 1, "200 to 225": 0, "over 225": 5}, "percent_of_heat_by_branch": {"1": 21, "2": 29, "3": 23, "4": 4, "5": 4, "6": 4, "7 to 42": 15}, "modes_that_carry_the_most_heat": [{"branch": 2, "at": "q = (0, 1/5, 1/3)", "equivalent_wavevectors": 4, "frequency_cm-1": 34, "speed_km_per_s": 4.0, "lifetime_ps": 17, "percent_of_heat": 3.6}, {"branch": 3, "at": "q = (0, 1/5, 0)", "equivalent_wavevectors": 2, "frequency_cm-1": 34, "speed_km_per_s": 5.1, "lifetime_ps": 22, "percent_of_heat": 3.4}, {"branch": 3, "at": "q = (0, 1/5, 1/3)", "equivalent_wavevectors": 4, "frequency_cm-1": 58, "speed_km_per_s": 5.8, "lifetime_ps": 6.7, "percent_of_heat": 3.0}, {"branch": 1, "at": "q = (1/7, 1/5, 1/3)", "equivalent_wavevectors": 8, "frequency_cm-1": 34, "speed_km_per_s": 3.1, "lifetime_ps": 12, "percent_of_heat": 2.7}, {"branch": 3, "at": "q = (0, 0, 1/3)", "equivalent_wavevectors": 2, "frequency_cm-1": 55, "speed_km_per_s": 6.3, "lifetime_ps": 7.1, "percent_of_heat": 2.5}, {"branch": 3, "at": "q = (1/7, 1/5, 1/3)", "equivalent_wavevectors": 8, "frequency_cm-1": 65, "speed_km_per_s": 4.8, "lifetime_ps": 4.8, "percent_of_heat": 2.5}, {"branch": 2, "at": "q = (1/7, 1/5, 0)", "equivalent_wavevectors": 4, "frequency_cm-1": 30, "speed_km_per_s": 3.1, "lifetime_ps": 19, "percent_of_heat": 2.2}, {"branch": 3, "at": "q = (1/7, 0, 0)", "equivalent_wavevectors": 2, "frequency_cm-1": 42, "speed_km_per_s": 5.6, "lifetime_ps": 9.2, "percent_of_heat": 2.1}], "heat_capacity_weighted_anharmonic_linewidth_percent_of_frequency": 6.2, "cubic_forces_at_classical_thermal_displacements_percent_of_harmonic": 24, "four_phonon_percent_of_heat_carrying_phonons_scattering": 11, "tunnelling_percent_of_conductivity": 17}, "structure": {"origin_choice": 2, "cell": {"a": 6.574, "b": 10.463, "c": 13.05}, "sites": [["Sr", "16f", 0.125, 0.439, 0.125], ["Ge", "8a", 0.125, 0.125, 0.125], ["O", "32h", 0.0327, 0.2689, 0.4441]], "relaxed_in": "r²SCAN", "starting_structure": "a calculated one from the Alexandria database"}, "ground_state": {"method": "r²SCAN", "program": "dft", "energy_above_hull_meV_per_atom": 22, "magnetic_order": "none"}, "notes_on_the_results": {"notes": ["The conductivity would be 11% higher without four-phonon scattering, and 1% higher in the relaxation-time approximation.", "Our own correction for the longest sound waves, which phono3py's mesh samples poorly, gives 12% of the conductivity.", "Tunnelling isn't calculated again for the mean values without four-phonon scattering, with one isotope of each element and in grains, but is held at 0.44 W/(m K).", "By the fitted force constants, the lowest optical mode at Γ is 69 cm⁻¹, moving the atoms mostly along b, with 62% of its kinetic energy on Sr, 24% on Ge and 14% on O; and the lowest mode of the waves that double the cell, at the zone-boundary point q = (0, 0, 1), is 37 cm⁻¹, with 58% of its kinetic energy on Sr, 22% on Ge and 20% on O. Under 40 cm⁻¹ the fit can be off by tens of cm⁻¹, and can hide a weak instability.", "At 600 K its phonons are strongly damped. Heat then also shifts their frequencies, which is left out, and can change the value by a third or more.", "A separate calculation of its harmonic spectrum, by frozen waves, found no imaginary mode at its own wavevectors.", "The remaining notes are on the crystal's structure and ground state.", "The crystal lies 22 meV per atom above another structure of this formula, one from the Materials Project in space group Pna2_1."]}, "run_times": {"this_property": ["Drawing of randomly displaced supercells: 2 s on 4 vCPUs (Intel Xeon).", "r²SCAN single point, 68 runs: from 8 s to 24 s (both of those: 70 atoms, 4 k-points) on 16 vCPUs, summing to 15 min.", "r²SCAN single point, 36 runs: from 12 s (42 atoms, 4 k-points) to 33 s (42 atoms, 2×2×2 k-mesh) on 4 vCPUs (AMD EPYC), summing to 13 min.", "r²SCAN DFPT permittivity and Born charges with their ground state (14 atoms, 45 k-points, further k-points of its own for the field's response): 12 s on 16 vCPUs (AMD EPYC).", "phono3py and FourPhonon, phonon Boltzmann transport with three-phonon scattering and randomly sampled four-phonon processes, after a fit of force constants to given forces (14 atoms, 420 three-phonon q-points): 2.8 min on 16 vCPUs (Intel Xeon).", "Together these used 5.7 vCPU-hours."]}}